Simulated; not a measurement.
{"formula": "FeSi", "space_group": "P2_13", "property": "band gap", "method": {"name": "HSE06, without phonons or spin–orbit coupling", "program": "dft", "known_error": "In our tests HSE06 closed several narrow gaps, of up to 0.3 eV, and an optical one of 0.75 eV. A zero can also be false where the real crystal has a lower symmetry."}, "notes": ["The remaining notes are on the crystal's structure and ground state.", "r²SCAN can give a metal moments that are too large, or that the real one lacks, and can choose the wrong order."], "caution": "The crystal's structure or ground state is in some doubt; see the notes after the results.", "structure": {"cell": {"a": 4.445}, "sites": [["Fe", "4a", 0.1109, 0.1109, 0.1109], ["Si", "4a", 0.4052, 0.4052, 0.4052]], "relaxed_in": "r²SCAN", "starting_structure": "a calculated one from the Materials Project"}, "values": {"band_gap_eV": 0.0}, "measured": ["The measured band gap is 0.0571 eV, from 67 to 150 K, from the activation of resistivity, on a single crystal, taken here to be of the form with space group P2_13 (Fang et al., arXiv:1804.02036, 2018).", "The measured least direct gap is 0.073 eV, at 7 K, by spectroscopic ellipsometry, on a single crystal (Menzel et al., arXiv:0901.1014, 2009).", "A measured gap includes the effects of vibrations and of spin–orbit coupling, which usually narrow it, and an optical one is lower again by the exciton's binding. Where the gap is indirect, a value that isn't said to be direct or indirect may be the lowest direct gap.", "Measured: band gap 0.06 eV (cubic, approximate, below 100 K; gap closes at higher temperature).", "Measured: band gap 0.05 eV (B20 (ε)).", "Measured: band gap 0.06 eV (electrical transport)."], "ground_state": {"method": "r²SCAN", "program": "dft", "energy_above_hull_meV_per_atom": 0, "band_gap_eV": 0.0, "magnetic_order": "antiferromagnetic", "kind_of_order_is_decided_in_this_method": false}, "notes_on_the_results": {"notes": ["HSE06 was started in more than one way, since it can stay in whichever state of an open shell it begins with.", "The run that is given began with a U on the d or f orbitals in its semilocal first stage alone.", "It ends 67 meV per atom below the state that HSE06 reaches from r²SCAN's moments alone, on the same structure.", "Its moments differ in size from r²SCAN's: 1.89 μB on one Fe, against 1.16.", "The remaining notes are on the crystal's structure and ground state.", "The magnetic order is undecided, since the lowest states are too close to rank with confidence.", "In its magnetic order, a distortion strains the crystal by up to 1.5% and shifts atoms by up to 0.05 Å, which is averaged out in the structure that is given."]}, "run_times": {"this_property": ["HSE06 single point with band energies, 2 runs (16 atoms, 90 k-points, bands at 5 k-points, spin-polarised): 22 to 40 min each on 16 vCPUs."]}}